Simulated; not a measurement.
{"formula": "CaFeRuAs2", "space_group": "I-4m2", "property": "plasma frequency and Fermi velocity", "method": {"name": "r²SCAN", "program": "The DFT code and BoltzTraP2 26.3.1", "known_error": "In our tests on 28 metals, its plasma frequencies missed the measured ones by 13% in the median and were mostly too high, most of all in the magnets Fe and FeSn, at 1.7 and 2.6 times the measured."}, "notes": ["BoltzTraP2 interpolated the bands from 3564 irreducible k-points. The sums over the Fermi surface are at 300 K, without spin–orbit coupling, averaged over magnetic domains. The plasma frequency is Drude's, unscreened. All electrons are taken to have one mean free path λ, which isn't calculated. Correlations that make electrons heavier are left out.", "These are the figures of the magnetic order that is given, and can change much with that order.", "The remaining notes are on the crystal's structure and ground state.", "r²SCAN puts the magnetic metals Cr, Fe and Co too low in energy beside many of their compounds, so one that has been made can seem unstable, most of all where that element is among its competing phases.", "r²SCAN can give a metal moments that are too large, or that the real one lacks, and can choose the wrong order."], "caution": "The crystal's structure or ground state is in some doubt; see the notes after the results.", "values": {"plasma_frequency_eV": 1.73, "rms_fermi_velocity_1e5_m_per_s": 2.92, "resistivity_times_mean_free_path_1e-16_ohm_m2": 51.2, "lowest_plasma_frequency_eV": 1.54, "highest_plasma_frequency_eV": 1.81, "resistivity_times_mean_free_path_along_best_axis_1e-16_ohm_m2": 45.9, "resistivity_times_mean_free_path_along_worst_axis_1e-16_ohm_m2": 66.6}, "structure": {"cell": {"a": 3.952, "c": 11.835}, "sites": [["Ca", "2a", 0, 0, 0], ["Fe", "2c", 0, 0.5, 0.25], ["Ru", "2d", 0, 0.5, 0.75], ["As", "4e", 0, 0, 0.3685]], "relaxed_in": "r²SCAN", "starting_structure": "a calculated one from the Open Quantum Materials Database"}, "ground_state": {"method": "r²SCAN", "program": "dft", "energy_above_hull_meV_per_atom": 87, "magnetic_order": "antiferromagnetic"}, "notes_on_the_results": {"notes": ["The plasma frequency is 1.81 eV in the ab plane and 1.54 along c, with a root mean square of 1.73. On their own k-mesh, these sums have 0.25 states per eV and atom at the Fermi level.", "The resistivity times λ is 45.9 × 10⁻¹⁶ Ω m² in the ab plane and 66.6 along c, with a harmonic mean of 51.2.", "The remaining notes are on the crystal's structure and ground state.", "In its magnetic order, a distortion strains the crystal by up to 0.3%, which is averaged out in the structure that is given."]}, "run_times": {"this_property": ["r²SCAN single point with band energies, 14 runs (10 atoms, 504 k-points, spin-polarised): from 27 s (bands at 80 k-points) to 77 s (bands at 483 k-points) on 16 vCPUs (AMD EPYC), summing to 14 min.", "BoltzTraP2, band interpolation and Boltzmann transport, 4 runs (10 atoms, 12 bands): from 4 s (80 irreducible k-points) to 12 s (1,269 irreducible k-points) on 4 vCPUs (Intel Xeon), summing to 25 s.", "BoltzTraP2, band interpolation and Boltzmann transport (10 atoms, 12 bands, 3,564 irreducible k-points): 41 s on 32 vCPUs (Intel Xeon).", "Together these used 4.1 vCPU-hours."]}}